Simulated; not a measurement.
{"material": "amorphous SiO₂/largely crystalline HfO₂ with an oxide layer of 75% Sm and 25% Zr", "family": "dipole layers between amorphous silica and largely crystalline hafnia", "design": {"dopant": "Zr", "codopant": "Sm", "share": 75}, "added_cations_1e14_per_cm2": {"Sm": 5.44, "Zr": 1.81}, "method": "Learned potentials made this structure. NEP89 quenched the two films, and PET-MAD relaxed them, and then, with every mass set to 25 u, melted the middle of the stack at 5000 K, held it at 3200 K for 4.5 ps, cooled it to 1400 K in 9 ps and then to 100 K, and relaxed it. r²SCAN in our DFT code at 500 eV (PAW, Γ point, dipole correction) then relaxed it for up to 12 steps, towards 0.12 eV/Å. Atoms tagged 0 stayed where the potentials put them, and those tagged 2 moved as one body. The undoped stacks' and crystalline oxides' values were calculated beforehand in our DFT code, with the same PAW files. A threshold shift is the vacuum step of a blank, which is the same stack with a layer of HfO₂, less this stack's. The learned potential is poor for open 4f shells, so it melted Y in place of Sm, and only the DFT relaxation tells the two apart. There Sm is trivalent, with its 4f electrons held in the core, so their levels are left out of the gap.", "check_against_measurements": "This method missed its check: for six elements, differences between mean shifts were 0.32 V off, where 0.25 was allowed and predicting no change gives 0.44. That supports a large change's direction, and not its size. The other quantities are unchecked. No measured shift was compared for Sm. No measured shift was compared for Zr.", "limits": "There is no silicon channel, gate metal or fixed charge, and the layer was put at the interface by hand. The potentials have no explicit long-range electrostatics. PET-MAD's energies favour large dipoles more than r²SCAN's do, so it probably exaggerates differences between layers. The slab's free faces can set its gap. The melt's height is fixed by an assumed volume for each oxide, which the added thickness mostly repeats.", "note": "This is one small glass. Its step scatters from glass to glass by 0.6 to 1.2 V, depending on the layer, so only the mean of many is a prediction. A state's shares are as our DFT code divides it among the atoms, and another division would give other shares.", "caution": "Some of these results are doubtful; see the notes after them.", "zero_of_the_shifts": "The blank only adds HfO₂ to HfO₂, which should shift nothing, yet its vacuum step lies 0.26 ± 0.05 V from that of the stack with no layer, for an unknown cause. So the zero of these shifts is unsure by about that much, and those from the blank were mostly more negative than the measured ones.", "threshold_shift_of_all_cells_V": {"mean": -0.406, "standard_error": 0.067, "cells": 128, "mean_from_the_stack_with_no_layer": -0.142}, "r2SCAN": {"vacuum_step_hafnia_less_silica_eV": -0.796, "slab_gap_eV": 3.42, "highest_filled_state_shares": {"O": 0.93, "Si": 0.0, "Hf": 0.01, "Sm": 0.06, "Zr": 0.0}, "lowest_empty_state_shares": {"O": 0.41, "Si": 0.0, "Hf": 0.55, "Sm": 0.03, "Zr": 0.0}, "threshold_shift_V": -0.5, "largest_force_left_eV_per_angstrom": 1.202, "dopants": {"Sm": {"effective_coordination_number": 5.26, "oxygen_bond_angstrom": 2.34, "share_of_its_oxygens_on_Si": 0.24, "share_of_its_oxygens_on_Hf": 0.68}, "Zr": {"effective_coordination_number": 4.55, "oxygen_bond_angstrom": 2.044, "share_of_its_oxygens_on_Si": 0.33, "share_of_its_oxygens_on_Hf": 0.56}}, "Si_O_Si_bridges": 42, "oxygens_on_one_Si": 12, "O_O_bonds": 0}, "structure_from_the_learned_potentials": {"cell_angstrom": [10.5, 10.5, 29.0], "elements": "O O Si O O O O Si O O O Si O O O Si O Si Si O O O O O O O Si O Si Si O O O Si O O Si O Si O Si O O O O Si O O Si O Si O O O O Si O O Si O O Si Si O O Si Si O Si Si O O O O Hf O O O O O O O O O Hf Hf O Hf Hf O O Hf O Hf O O O Hf O Hf Hf O O O O O O Hf Hf O O O Hf Hf O O Hf O Hf O O Hf O O O Hf O O O O Hf Hf O Hf O O O Hf O O O O Hf Hf O Sm O Sm Sm O Sm O Sm O O O O Sm O Zr O O O Zr O", "tags": "100010011000011001001011001001101010111110011001111100111000010011110011221211122212221211122112112121212221221112121211222212211112221121112121111111111111111111111", "positions_angstrom": [[6.285, 8.879, 9.866], [10.329, 9.98, 5.395], [3.38, 1.358, 6.098], [6.757, 5.049, 8.292], [1.041, 9.776, 9.747], [6.169, 8.656, 5.595], [4.841, 9.188, 7.778], [2.289, 0.08, 10.491], [3.949, 7.539, 9.538], [3.032, 5.545, 5.17], [8.821, 7.913, 5.471], [7.364, 7.682, 6.139], [7.902, 3.769, 6.323], [8.136, 7.006, 10.136], [2.717, 1.677, 10.081], [0.332, 0.782, 6.214], [10.494, 8.426, 7.504], [4.034, 2.094, 9.156], [10.331, 9.633, 8.593], [9.469, 2.91, 8.32], [7.966, 1.784, 10.062], [4.723, 3.605, 8.92], [5.343, 5.772, 10.553], [5.358, 1.382, 9.828], [10.488, 4.592, 6.615], [1.016, 7.548, 5.205], [9.171, 2.85, 9.878], [3.54, 8.05, 5.833], [9.413, 3.357, 6.759], [3.923, 6.528, 10.782], [9.719, 5.976, 17.849], [0.295, 0.471, 7.817], [0.974, 4.268, 11.827], [10.304, 8.426, 5.873], [9.536, 3.173, 13.264], [1.853, 0.997, 5.778], [1.209, 5.183, 10.515], [3.588, 7.11, 12.243], [6.525, 1.99, 10.768], [1.478, 4.4, 18.118], [3.839, 6.392, 18.986], [9.912, 2.078, 5.892], [6.963, 6.157, 5.835], [8.758, 5.989, 12.486], [0.902, 4.524, 9.075], [3.625, 4.202, 5.936], [1.872, 6.428, 7.336], [2.007, 10.444, 12.076], [7.686, 8.301, 9.263], [3.735, 9.908, 10.147], [5.834, 4.571, 9.59], [4.559, 3.209, 16.787], [3.558, 1.579, 7.706], [3.666, 2.724, 5.247], [0.551, 7.082, 13.386], [4.723, 8.934, 9.35], [6.48, 1.628, 12.318], [4.324, 0.111, 5.632], [2.386, 6.914, 5.852], [5.187, 4.408, 6.304], [7.48, 7.823, 7.738], [9.092, 5.957, 10.888], [4.714, 9.126, 6.176], [2.556, 3.998, 7.16], [2.765, 5.476, 10.457], [0.255, 2.86, 12.234], [9.599, 6.563, 13.8], [6.469, 3.642, 10.776], [6.7, 4.818, 6.681], [1.29, 4.928, 7.572], [8.926, 4.396, 10.41], [8.876, 9.431, 9.285], [6.497, 5.889, 23.765], [1.246, 8.643, 22.005], [2.529, 6.917, 13.931], [1.238, 5.915, 21.813], [3.082, 5.44, 20.12], [4.666, 5.403, 17.982], [6.688, 4.992, 15.248], [4.75, 8.645, 21.993], [4.749, 0.67, 21.808], [6.497, 0.639, 23.761], [4.997, 3.437, 13.851], [2.994, 5.89, 23.759], [9.999, 9.763, 22.302], [8.245, 1.926, 23.398], [3.055, 10.088, 20.223], [8.245, 7.175, 23.395], [1.267, 0.222, 19.536], [7.29, 7.221, 17.006], [2.464, 7.082, 18.36], [4.746, 1.928, 23.392], [4.745, 3.394, 22.003], [4.581, 4.608, 15.294], [3.366, 0.768, 18.063], [9.996, 8.328, 23.83], [4.349, 6.618, 14.915], [10.145, 3.493, 18.224], [6.494, 8.33, 23.817], [4.64, 0.895, 19.709], [4.746, 7.18, 23.387], [6.281, 9.977, 19.978], [6.494, 3.08, 23.826], [6.581, 4.728, 20.181], [1.242, 3.391, 22.002], [9.994, 5.886, 23.765], [8.252, 8.64, 22.005], [8.059, 0.596, 19.563], [9.992, 4.51, 22.295], [9.993, 3.078, 23.823], [7.819, 7.623, 19.469], [9.067, 1.806, 18.376], [8.315, 5.773, 19.684], [2.993, 4.511, 22.295], [9.879, 10.086, 20.072], [3.0, 8.329, 23.816], [1.175, 5.918, 19.56], [10.0, 0.637, 23.774], [8.345, 5.623, 16.307], [10.306, 7.247, 19.977], [2.994, 3.079, 23.822], [2.999, 9.762, 22.291], [8.252, 0.664, 21.817], [4.748, 5.915, 21.81], [9.981, 4.509, 20.068], [1.245, 1.926, 23.394], [3.001, 0.638, 23.759], [4.852, 7.579, 19.361], [1.097, 2.085, 18.94], [6.444, 1.863, 19.118], [6.322, 8.458, 18.401], [6.496, 4.511, 22.297], [8.243, 3.386, 22.002], [1.243, 7.177, 23.394], [1.017, 9.585, 17.938], [7.154, 1.877, 15.037], [8.244, 5.914, 21.813], [2.779, 2.761, 17.775], [8.011, 9.927, 17.889], [9.601, 3.353, 16.273], [1.242, 0.668, 21.813], [4.106, 2.83, 19.441], [6.503, 9.763, 22.291], [5.812, 3.792, 18.577], [10.336, 2.187, 10.826], [6.2, 7.849, 15.069], [0.137, 6.401, 10.621], [5.291, 0.965, 14.175], [8.788, 1.127, 16.166], [10.401, 0.338, 15.018], [9.685, 8.349, 18.294], [1.304, 2.229, 13.325], [7.25, 3.443, 13.553], [3.249, 0.478, 15.082], [8.499, 7.308, 14.74], [1.659, 2.539, 16.154], [7.738, 4.447, 17.991], [3.019, 9.378, 16.798], [5.162, 8.967, 16.842], [1.609, 0.128, 14.055], [2.17, 8.631, 14.872], [2.361, 4.963, 14.734], [9.878, 5.331, 14.864], [0.727, 3.647, 14.867], [6.0, 9.566, 14.027]]}, "structure_after_r2SCAN": {"cell_angstrom": [10.5, 10.5, 29.0], "elements": "O O Si O O O O Si O O O Si O O O Si O Si Si O O O O O O O Si O Si Si O O O Si O O Si O Si O Si O O O O Si O O Si O Si O O O O Si O O Si O O Si Si O O Si Si O Si Si O O O O Hf O O O O O O O O O Hf Hf O Hf Hf O O Hf O Hf O O O Hf O Hf Hf O O O O O O Hf Hf O O O Hf Hf O O Hf O Hf O O Hf O O O Hf O O O O Hf Hf O Hf O O O Hf O O O O Hf Hf O Sm O Sm Sm O Sm O Sm O O O O Sm O Zr O O O Zr O", "tags": "100010011000011001001011001001101010111110011001111100111000010011110011221211122212221211122112112121212221221112121211222212211112221121112121111111111111111111111", "positions_angstrom": [[6.285, 8.872, 9.871], [10.329, 9.98, 5.395], [3.38, 1.358, 6.098], [6.757, 5.049, 8.292], [1.054, 9.748, 9.717], [6.169, 8.656, 5.595], [4.841, 9.188, 7.778], [2.302, 0.054, 10.46], [3.972, 7.508, 9.468], [3.032, 5.545, 5.17], [8.821, 7.913, 5.471], [7.364, 7.682, 6.139], [7.902, 3.769, 6.323], [8.126, 7.018, 10.127], [2.745, 1.648, 10.073], [0.332, 0.782, 6.214], [10.494, 8.426, 7.504], [4.059, 2.08, 9.16], [10.331, 9.633, 8.593], [9.469, 2.91, 8.32], [8.011, 1.788, 10.172], [4.723, 3.605, 8.92], [5.376, 5.774, 10.524], [5.403, 1.402, 9.833], [10.488, 4.592, 6.615], [1.016, 7.548, 5.205], [9.206, 2.842, 9.882], [3.54, 8.05, 5.833], [9.413, 3.357, 6.759], [4.015, 6.601, 10.785], [10.018, 6.029, 17.61], [0.295, 0.471, 7.817], [0.955, 4.304, 11.825], [10.304, 8.426, 5.873], [9.623, 3.042, 13.178], [1.853, 0.997, 5.778], [1.244, 5.239, 10.54], [3.93, 7.33, 12.199], [6.538, 2.025, 10.818], [1.868, 4.508, 17.923], [4.162, 6.512, 18.681], [9.912, 2.078, 5.892], [6.963, 6.157, 5.835], [8.865, 6.006, 12.424], [1.026, 4.533, 9.103], [3.625, 4.202, 5.936], [1.872, 6.428, 7.336], [2.022, 10.367, 12.024], [7.687, 8.312, 9.254], [3.753, 9.891, 10.122], [5.841, 4.569, 9.569], [5.026, 3.316, 16.606], [3.558, 1.579, 7.706], [3.666, 2.724, 5.247], [0.832, 6.943, 13.138], [4.731, 8.917, 9.333], [6.409, 1.831, 12.38], [4.324, 0.111, 5.632], [2.386, 6.914, 5.852], [5.187, 4.408, 6.304], [7.48, 7.823, 7.738], [9.129, 5.972, 10.807], [4.714, 9.126, 6.176], [2.556, 3.998, 7.16], [2.769, 5.61, 10.692], [0.33, 2.815, 12.164], [9.877, 6.556, 13.645], [6.517, 3.674, 10.731], [6.7, 4.818, 6.681], [1.29, 4.928, 7.572], [8.956, 4.4, 10.392], [8.866, 9.452, 9.268], [6.867, 6.078, 23.549], [1.617, 8.832, 21.789], [2.764, 7.122, 13.838], [1.609, 6.104, 21.597], [3.466, 5.619, 19.869], [4.946, 5.523, 17.634], [6.841, 5.505, 15.069], [5.121, 8.834, 21.777], [5.12, 0.859, 21.592], [6.868, 0.828, 23.545], [5.138, 3.861, 13.847], [3.365, 6.08, 23.543], [10.37, 9.952, 22.086], [8.616, 2.115, 23.182], [3.424, 10.226, 20.021], [8.616, 7.364, 23.179], [1.65, 0.365, 19.302], [7.715, 7.586, 16.788], [2.772, 7.162, 18.062], [5.117, 2.117, 23.176], [5.116, 3.583, 21.786], [4.81, 5.015, 15.34], [3.709, 0.912, 17.875], [10.367, 8.517, 23.614], [4.496, 7.125, 15.011], [10.512, 3.648, 18.003], [6.865, 8.519, 23.601], [4.976, 1.055, 19.5], [5.117, 7.369, 23.17], [6.654, 10.152, 19.812], [6.865, 3.269, 23.61], [6.939, 4.879, 19.946], [1.613, 3.58, 21.786], [10.364, 6.075, 23.549], [8.623, 8.829, 21.789], [8.436, 0.793, 19.403], [10.362, 4.699, 22.079], [10.364, 3.267, 23.607], [8.15, 7.732, 19.254], [9.286, 2.108, 18.262], [8.661, 5.907, 19.474], [3.364, 4.7, 22.079], [10.254, 10.3, 19.852], [3.37, 8.519, 23.6], [1.518, 6.055, 19.371], [10.37, 0.827, 23.558], [8.556, 5.892, 16.115], [10.689, 7.421, 19.692], [3.365, 3.268, 23.606], [3.37, 9.952, 22.075], [8.623, 0.853, 21.601], [5.118, 6.104, 21.594], [10.362, 4.686, 19.877], [1.615, 2.116, 23.178], [3.372, 0.828, 23.543], [5.146, 7.732, 18.988], [1.397, 2.16, 18.525], [6.756, 2.003, 18.903], [6.688, 8.71, 18.242], [6.867, 4.7, 22.08], [8.614, 3.576, 21.786], [1.614, 7.366, 23.178], [1.442, 9.694, 17.771], [7.397, 2.62, 15.108], [8.614, 6.103, 21.597], [3.156, 2.864, 17.55], [8.362, 10.134, 17.735], [10.371, 3.189, 16.094], [1.613, 0.857, 21.597], [4.424, 2.991, 19.24], [6.874, 9.952, 22.075], [6.174, 3.873, 18.347], [10.458, 2.197, 10.714], [6.608, 8.259, 14.851], [0.148, 6.439, 10.496], [5.512, 1.466, 14.511], [8.945, 1.29, 15.937], [10.669, 0.353, 15.003], [10.047, 8.507, 17.928], [1.501, 2.251, 13.162], [7.398, 3.863, 13.31], [3.545, 0.343, 14.94], [8.952, 7.493, 14.586], [2.52, 2.793, 15.666], [7.995, 4.635, 17.683], [3.423, 9.236, 16.648], [5.647, 9.365, 16.71], [1.815, 0.182, 14.011], [2.13, 8.696, 14.794], [2.669, 5.256, 14.657], [10.007, 5.283, 14.692], [1.186, 3.761, 14.648], [7.035, 10.339, 14.352]]}, "notes_on_the_results": {"known_limit": "Where our DFT code holds a lanthanide's 4f shell in the core, it uses pslibrary's PAW files with an added f projector. That projector was set by agreement with VASP, so a repeat in VASP isn't wholly independent. "}, "run_times": ["melt and quench of 2 cells with the learned potential PET-MAD, 64 runs (165 atoms): 2,221 to 6,675 s each on 4 vCPUs (AMD EPYC, Intel Xeon).", "r²SCAN relaxation in our DFT code, 128 runs (165 atoms): 161 to 1,222 s each on 16 vCPUs (AMD EPYC, Intel Xeon).", "HSE06 single point in our DFT code, 4 runs (165 atoms): 526 to 1,057 s each on 16 vCPUs (AMD EPYC, Intel Xeon)."]}